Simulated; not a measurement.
{"formula": "Cs2AgPuBr6", "space_group": "C2/m", "property": "magnetic ground state among collinear orders", "method": {"name": "r²SCAN+U (U = 1 eV on Pu)", "program": "dft", "known_error": "Our tests don't give its error for the magnetic order of a compound of Np or Pu, and it can choose the wrong order, or give one to a crystal that really has none."}, "notes": ["The moments are spins alone, and a site's is that within a sphere whose radius is about 0.4 of its atom's shortest bond.", "The values with spin–orbit coupling rest on a further run, with no atom moved and the spins started along c. All the others leave it out. A small change in an actinide's spin doesn't show that the coupling matters little.", "The moments on plutonium are the spins alone, without the orbital moment, which opposes the spin and is usually as large or larger. The real moments on plutonium, and their order, may be quite different, or they may vanish. With five 5f electrons plutonium's real moment is about 1 μB at most, and with six it is zero, so a larger spin here doesn't mean a larger real moment.", "With spin–orbit coupling a gap in r²SCAN+U is usually too narrow, so it needn't be nearer the real one than the gap without."], "caution": "Some of these results are doubtful; see the notes after them.", "structure": {"cell": {"a": 13.665, "b": 7.923, "c": 6.817, "beta": 92.2}, "sites": [["Cs", "4i", 0.3347, 0, 0.238], ["Ag", "2a", 0, 0, 0], ["Pu", "2c", 0, 0, 0.5], ["Br", "4i", 0.1691, 0, 0.7678], ["Br", "8j", 0.0858, 0.255, 0.2618]], "relaxed_in": "r²SCAN+U (U = 1 eV on Pu)", "starting_structure": "a calculated one from the Alexandria database"}, "values": {"magnetic_order": "ferromagnetic", "kind_of_order_is_decided_in_this_method": false, "net_moment_μB_per_formula_unit": 5.0, "magnetisation_T": 0.16, "site_moments_μB": {"Pu": 4.8}, "with_spin_orbit": {"sizes_of_spin_moments_μB": {"Pu": 4.63}, "net_spin_moment_μB_per_formula_unit": 4.86}, "without_it_on_the_same_k_points": {"sizes_of_spin_moments_μB": {"Pu": 4.8}, "net_spin_moment_μB_per_formula_unit": 5.0}, "list_of_orders": [{"order": "parallel spins", "energy_meV_per_magnetic_atom": 0}, {"order": "spins opposed in none of the Pu–Pu pairs at 6.82 Å and all at 7.90 Å", "energy_meV_per_magnetic_atom": 0.0}, {"order": "spins opposed in none of the Pu–Pu pairs at 6.82 Å and half at 7.90 Å", "energy_meV_per_magnetic_atom": 0.1}, {"order": "spins opposed in all of the Pu–Pu pairs at 6.82 Å and half at 7.90 Å", "energy_meV_per_magnetic_atom": 0.2}]}, "ground_state": {"method": "r²SCAN+U", "program": "dft", "energy_above_hull_meV_per_atom": 0}, "notes_on_the_results": {"notes": ["By their coarse meshes of k-points, the list's energies can be several meV off.", "The lowest orders that were compared lie within 1 meV per magnetic atom of each other, so in this method the crystal would order only below about 10 K, if at all, unless other pairs of spins couple more strongly.", "The crystal's relaxation began in space group P-3m1 with 10 atoms in the primitive cell, and didn't keep that symmetry.", "The magnetic order is undecided, since the lowest states are too close to rank with confidence. One of them has opposed spins and no net moment, and the values are for another.", "This is the lowest state found from six collinear starts. The list's distances and energies, per Pu, are from rougher runs with fewer k-points, on the structure relaxed from parallel spins. With the full k-points, and relaxed only where that promised a gain, the best other state lies within 0.1 meV per Pu of it. In the rougher runs, an opposed order at +0.2 meV per Pu has a gap in r²SCAN+U that is 0.05 eV wider than parallel spins'. The list leaves out further states, from +0.2 up.", "The electrons with a U may settle in several states, and this is the lowest that a search found in this cell. The orbitals with a U have less symmetry than the starting structure, and the atoms were free to follow. An order of f orbitals can distort a crystal far more here than it really does. A run that starts from free atoms' orbitals, with high parallel spins, ends instead in another insulating state. That lies 5 meV per atom above the lowest state that a search of the orbitals finds, with both on a starting guess that a learned potential had relaxed and DFT hadn't."]}}